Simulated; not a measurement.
{"formula": "La3AmO7", "space_group": "Cmcm", "property": "effective masses", "method": {"name": "r²SCAN without spin–orbit coupling or phonons, as the bare bands' conductivity masses, averaged over each edge's carriers at 300 K", "program": "The DFT code and BoltzTraP2 26.3.1"}, "notes": ["A carrier's mass is the harmonic mean over directions.", "The distance to the next band is the least at one k-point, among the states within 0.1 eV of the edge.", "A density-of-states mass is that of one band with both spins which would hold as many carriers.", "The moments are held in their order, which a real crystal may have lost at 300 K. Another order, even of nearly the same energy, can halve or double a heavy mass.", "Values are capped at 50 mₑ. A heavier mass is only rough, and the interpolation's noise can make it far too light.", "In reality an actinide's 5f bands are much changed by spin–orbit coupling and by correlation, which are left out, so the figures for any edge that is made of them are only a rough guide.", "Coordinates of k are in the reciprocal axes of the conventional cell.", "The remaining notes are on the crystal's structure and ground state.", "Nearly all the compounds of Am from which the hull is built are copies of like elements' compounds, so a missing competing phase is likelier than usual.", "A partly filled 5f shell has several states in r²SCAN, and a calculation can end in one that is up to 0.1 eV per atom above the lowest, with another gap and another ranking of the magnetic orders. In our tests against measurement, r²SCAN bound trivalent americium too weakly, by about 0.8 eV for each Am atom, and tetravalent by 0.4. So it can make americium divalent where it really isn't.", "r²SCAN puts the filled 5f levels of americium too high and the empty ones too low, so the real gap may be much wider than r²SCAN's, as it was by 1.5 to 2 eV in our tests of three dioxides.", "With spin–orbit coupling a gap in r²SCAN is usually too narrow, so it needn't be nearer the real one than the gap without.", "r²SCAN can choose the wrong magnetic order, or give one to a crystal that really has none."], "caution": "Some of these results are doubtful; see the notes after them.", "structure": {"cell": {"a": 7.851, "b": 11.228, "c": 8.015}, "sites": [["La", "4a", 0, 0, 0], ["La", "8g", 0.2344, 0.265, 0.25], ["Am", "4b", 0, 0.5, 0], ["O", "4c", 0, 0.1343, 0.25], ["O", "4c", 0, 0.4224, 0.25], ["O", "4c", 0, 0.871, 0.25], ["O", "16h", 0.2014, 0.3774, 0.5267]], "relaxed_in": "r²SCAN", "starting_structure": "a guess, made by putting other elements into another crystal's structure, with its cell estimated from like compounds, by learned potentials and a fit to DFT's volumes"}, "values": {"electron_mass_mₑ": 11, "electron_masses_by_direction_mₑ": {"along c": 3.7, "along b": "over 50", "along a": "over 50"}, "electron_density_of_states_mass_mₑ": 8.8, "effective_density_of_conduction_states_at_300_K_per_cm3": 6.6e+20, "conduction_bottom_at": "Γ", "distance_to_the_next_conduction_band_of_its_spin_eV": 0.07, "distance_to_the_conduction_bottom_of_the_other_spin_eV": 1.78, "hole_mass_mₑ": 3.8, "hole_masses_by_direction_mₑ": {"along b": 3.1, "along a": 4.0, "along c": 4.6}, "hole_density_of_states_mass_mₑ": 2.2, "effective_density_of_valence_states_at_300_K_per_cm3": 8.4e+19, "valence_top_at": "Γ", "distance_to_the_next_valence_band_of_its_spin_eV": 0.01, "distance_to_the_valence_top_of_the_other_spin_eV": 0.53}, "ground_state": {"method": "r²SCAN", "program": "dft", "energy_above_hull_meV_per_atom": 0, "magnetic_order": "ferromagnetic"}, "notes_on_the_results": {"notes": ["Electrons, whose edge lies at Γ: 3.70 mₑ along c, 170 along b and 270 along a, with a harmonic mean of 10.7. Their density-of-states mass, that of one band with both spins which would hold as many carriers as all their valleys do, is 8.81 mₑ. At the edge's own wavevector, the next band of its spin lies 0.37 eV higher. Among the states within 0.1 eV of the edge, that vertical distance falls to about 0.07 eV. The other spin's edge lies about 1.78 eV higher.", "HSE06 puts the conduction bottom at zone-boundary point k = (0, 1, 0), so the electrons' masses may differ from these.", "HSE06 puts the valence top at zone-boundary point k = (0, 1, 0), so the holes' masses may differ from these.", "The gap of these bands, 0.90 eV, is well under HSE06's, 2.53, so their edges may be other states than the real ones, or have other shapes.", "The remaining notes are on the crystal's structure and ground state.", "The ground state's moments on americium are the spins alone, without the orbital moments that spin–orbit coupling brings. The real moments on americium, and their order, may be quite different, or they may vanish."], "on_the_method": {"known_error": "We have no test on magnets or on bands as narrow as its electrons' and holes', whose masses depend strongly on the functional, and whose real carriers often hop as small polarons."}}, "run_times": {"this_property": ["r²SCAN single point with band energies, 5 runs (22 atoms, 180 k-points, spin-polarised): from 2.0 min (bands at 36 k-points) to 7.7 min (bands at 225 k-points) on 16 vCPUs (Intel Xeon), summing to 19 min.", "BoltzTraP2, band interpolation and Boltzmann transport (22 atoms, 11 bands, 432 irreducible k-points): 5 s on 4 vCPUs (AMD EPYC).", "Together these used 5.0 vCPU-hours."]}}